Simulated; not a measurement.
{"formula": "LaSi2", "space_group": "I4_1/amd", "property": "relaxed structure and ground state", "method": {"name": "PBEsol", "program": "VASP 6.6.1", "in_general": "The crystal is relaxed with density functional theory in VASP, a plane-wave PAW code, using PBEsol, a GGA functional, with spin. DFT starts from a learned potential's guess (PET-MAD or PET-OMat) where that lies near the starting structure, and from the starting structure too where the guess goes far. A few collinear magnetic orders are tried wherever a moment survives, and the relaxation keeps the starting symmetry unless such an order lowers it. All this is at 0 K, for perfectly ordered crystals, without zero-point energy, spin–orbit coupling, a Hubbard U or long-range dispersion forces. VASP gives the energies, forces and stresses, and our own optimiser moves the atoms and the cell, with the stress corrected for the finite cutoff."}, "structure": {"origin_choice": 2, "cell": {"a": 4.277, "c": 13.803}, "sites": [["La", "4a", 0, 0.75, 0.125], ["Si", "8e", 0, 0.25, 0.29]], "relaxed_in": "PBEsol", "starting_structure": "a calculated one from the Materials Project", "before_relaxation": {"space_group": "I4_1/amd", "origin_choice": 2, "cell": {"a": 4.388, "c": 13.61}, "sites": [["La", "4a", 0, 0.75, 0.125], ["Si", "8e", 0, 0.25, 0.2892]]}}, "values": {"volume_Å3_per_atom": 21.04, "density_g_per_cm3": 5.13, "formation_energy_eV_per_atom": -0.727, "band_gap_eV": 0.0, "magnetic_order": "none"}, "notes_on_the_results": {"notes": ["Relaxed LaSi₂: space group I4_1/amd, 6 atoms in the primitive cell, 21.04 Å³ per atom, 5.13 g/cm³", "Neighbours: La has 12 Si (4 at 3.12 and 8 at 3.24 Å). Si has 3 Si (1 at 2.35 and 2 at 2.41 Å) and 6 La (2 at 3.12 and 4 at 3.24 Å).", "Formation energy: −0.727 eV per atom, from double hcp La (space group P6_3/mmc) and Si (space group Fd-3m).", "Magnetism: no moments. No lower state came from starting with parallel spins.", "Band gap (PBEsol): none, so it is a metal. The density of states at the Fermi level, averaged over about 0.1 eV, is 0.56 per eV per atom."]}, "run_times": {"this_calculation": ["VASP, PBEsol single point, 4 runs (6 atoms): from 11 s (243 k-points, light settings) to 25 s (243 k-points, spin-polarised, light settings) on 16 vCPUs (AMD EPYC), summing to 82 s.", "The learned potential PET-OMat, finite-difference Hessian to precondition DFT's relaxation, 2 runs (6 atoms): 7 to 9 s each on 4 vCPUs (AMD EPYC).", "VASP, PBEsol relaxation, 2 runs (6 atoms, 4 steps): 55 s (147 k-points) and 96 s (400 k-points) on 16 vCPUs (AMD EPYC).", "VASP, PBEsol single point with band energies (6 atoms, 400 k-points, bands at 99 k-points): 34 s on 16 vCPUs (AMD EPYC).", "Together these used 72 vCPU-minutes."]}}